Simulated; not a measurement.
{"formula": "HfFeSi2", "space_group": "Immm", "property": "surface energy and work function", "of": {"face": "(0 0 1)", "terminations": ["Si, with Si at 0.20 Å and 4 Fe at 0.86 Å beneath it as cut", "Hf, with 2 Si at 0.10 Å beneath it as cut"]}, "method": {"name": "r²SCAN on a slab", "program": "dft", "known_error": "In our r²SCAN tests on four faces of Fe and Ni, work functions were 0.25 to 1.0 eV too low, and Fe's mean surface energy matched measurement; other magnets' are untested."}, "notes": ["The slab was started in the crystal's magnetic order, and no other was tried at the face.", "The surface stress is rough: in our test on one face of a metal, it went from 0.8 to 1.9 N/m with the mesh and the thickness.", "The moments are sizes, for each element's outermost atoms, however deep those lie. Each is within a sphere whose radius is about 0.4 of its atom's shortest bond, so a change in that bond at the face changes the value by that alone.", "The cut breaks 20.4 Hf–Fe (2.94 to 2.96 Å), 17.8 Hf–Si (2.70 to 2.79 Å) and 10.2 Fe–Si (2.45 Å) bonds per nm², for the two new faces together.", "The slab's two sides differ, so its energy and stress are their means, and any pair of numbers is in the order of the terminations.", "The slab is bare and stoichiometric. A learned potential (PET-OMat) chose its cut and starting positions, from which r²SCAN relaxed it, with its middle held. A reconstruction may have been missed, and no other thickness was tried.", "The values leave out spin–orbit coupling.", "The remaining notes are on the crystal's structure and ground state.", "r²SCAN puts the magnetic metals Cr, Fe and Co too low in energy beside many of their compounds, so one that has been made can seem unstable, most of all where that element is among its competing phases.", "r²SCAN can give a metal moments that are too large, or that the real one lacks, and can choose the wrong order."], "caution": "Some of these results are doubtful; see the notes after them.", "values": {"mean_surface_energy_J_per_m2": 1.93, "work_function_eV": [4.83, 4.16], "mean_tensile_surface_stress_averaged_over_directions_N_per_m": 2.0, "outer_atoms_move_out_from_slab_middle_A": [{"Si": -0.06}, {"Hf": -0.05}], "moment_within_spheres_of_topmost_atoms_μB": [{"Fe": 2.27}, {"Fe": 1.35}], "their_moment_within_spheres_in_the_crystal_μB": [{"Fe": 1.82}, {"Fe": 1.19}]}, "structure": {"cell": {"a": 5.048, "b": 7.787, "c": 17.048}, "sites": [["Hf", "4i", 0, 0, 0.1418], ["Hf", "8l", 0, 0.261, 0.4056], ["Fe", "4g", 0, 0.2535, 0], ["Fe", "8k", 0.25, 0.25, 0.25], ["Si", "4e", 0.2566, 0, 0], ["Si", "4f", 0.2599, 0.5, 0], ["Si", "4i", 0, 0, 0.3001], ["Si", "4j", 0.5, 0, 0.2114], ["Si", "8l", 0, 0.3506, 0.1358]], "relaxed_in": "r²SCAN", "starting_structure": "a calculated one from the Materials Project", "slab": {"atoms": 48, "thickness_A": 17.0, "surface_cell": {"a": 5.05, "b": 7.79, "gamma": 90.0}}}, "ground_state": {"method": "r²SCAN", "program": "dft", "energy_above_hull_meV_per_atom": 2, "magnetic_order": "antiferromagnetic", "kind_of_order_is_decided_in_this_method": false}, "notes_on_the_results": {"notes": ["Those differ slightly, which adds to the error of any difference between the runs, and can by itself fail a check.", "Relaxing moves Si atoms by up to 1.0 Å, so the values are of a face that has rearranged, and may no longer end as it was cut.", "Another cut of this face gives 2.08 J/m², as the mean of its two sides.", "The remaining notes are on the crystal's structure and ground state.", "The magnetic order is undecided, since the lowest states are too close to rank with confidence."]}, "run_times": {"this_property": ["The learned potential PET-OMat, first guess at the structure, which DFT may not use (48 atoms): 10 s on 4 vCPUs (AMD EPYC).", "The learned potential PET-OMat, screening and relaxations of candidate slabs, 3 runs (at most 96 atoms): from 94 s (1 face) to 2.5 min (4 faces) on 16 vCPUs, summing to 5.8 min.", "r²SCAN relaxation in a fixed cell, 5 runs (spin-polarised, cell with vacuum): from 3.8 min (48 atoms, 40 k-points, 5 steps) to 26 min (96 atoms, 24 k-points, 13 steps) on 16 vCPUs (AMD EPYC), summing to 70 min.", "r²SCAN single point, 9 runs (spin-polarised): from 4.1 min (48 atoms, 77 k-points, cell with vacuum) to 13 min (96 atoms, 33 k-points, cell with vacuum) on 16 vCPUs (AMD EPYC), summing to 74 min.", "r²SCAN relaxation in a fixed cell, with its SCF unconverged (96 atoms, 24 k-points, spin-polarised, cell with vacuum): 70 min on 32 vCPUs (AMD EPYC).", "r²SCAN relaxation in a fixed cell, out of memory (96 atoms, 24 k-points, spin-polarised, cell with vacuum): 7 s on 32 vCPUs (AMD EPYC).", "r²SCAN relaxation in a fixed cell (96 atoms, 24 k-points, spin-polarised, cell with vacuum, 6 steps): 3.6 h on 32 vCPUs (AMD EPYC).", "Together these used 193 vCPU-hours.", "These runs were for 6 cuts of its faces together."]}}